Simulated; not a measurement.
{"formula": "Hf3TaNi2", "space_group": "Fmm2", "property": "relaxed structure and formation energy", "method": {"name": "r²SCAN", "program": "dft", "known_error": "On alloys and other crystals with few anions or none in our tests, it missed measured formation enthalpies by 0.05 eV per atom and volumes by 1.5% on average. Its competing phases and elements may have used any of our builds. Put on one zero, their energies agreed within 0.13 meV per atom in nine of ten, but about one magnetic run in fifty ended in another state."}, "notes": ["A learned potential took the relaxation's first steps, and DFT finished it. No distortion of lower symmetry was looked for, except any that an order of spins or orbitals brings, so the crystal may be unstable against one.", "The values with spin–orbit coupling rest on a further run, with no atom moved. All the others leave it out.", "The hull is built from a list of measured and predicted phases of these elements, in the same method. Most of those were relaxed by a learned potential and then loosely by DFT, which in a few left the potential's cell as it was.", "In our tests the cohesive energies of 22 transition metals missed by 0.4 eV per atom on average, and a compound carries its elements' errors in proportion.", "The states at the Fermi level are averaged over about 0.1 eV.", "A label such as Hf1 counts that element's sites, in the structure's order.", "The formation energy is relative to hcp Hf, bcc Ta and ferromagnetic fcc Ni.", "Our list of phases has no other structure of this formula, so none was compared."], "values": {"formation_energy_eV_per_atom": -0.287, "energy_above_hull_meV_per_atom": 48, "cohesive_energy_eV_per_atom": 6.35, "band_gap_eV": 0.0, "states_at_fermi_level_per_eV_per_atom": 0.74, "unenhanced_sommerfeld_coefficient_mJ_per_K2_per_mol_of_atoms": 1.75, "density_g_per_cm3": 13.57, "volume_Å3_per_atom": 17.01, "magnetic_order": "none", "formation_energy_with_spin_orbit_eV_per_atom": -0.295, "band_gap_with_spin_orbit_eV": 0.0, "states_at_fermi_level_with_spin_orbit_per_eV_per_atom": 0.77, "dimensions_of_bonding": 3, "is_polar": true, "nearest_neighbours_Å": {"Ni–Ni": 2.55, "Hf–Ni": 2.67, "Ta–Ni": 2.7}, "neighbours": {"Hf1": "4 Ni at 2.71 Å, 3 Ta (1 at 2.89 and 2 at 2.98 Å) and 8 Hf (4 at 3.26, 2 at 3.34 and 2 at 3.38 Å)", "Hf2": "4 Ni (2 at 2.67 and 2 at 2.69 Å), 7 Hf at 2.91 to 3.38 Å and 4 Ta (2 at 3.28, 1 at 3.31 and 1 at 3.39 Å)", "Ta": "4 Ni at 2.70 Å and 11 Hf at 2.89 to 3.39 Å", "Ni": "2 Ni at 2.55 Å, 6 Hf (2 at 2.67, 2 at 2.69 and 2 at 2.71 Å) and 2 Ta at 2.70 Å"}, "lowest_mixture_of_other_formulas": [{"formula": "HfNi", "space_group": "Cmcm", "share_of_atoms": 0.667, "formation_energy_eV_per_atom": -0.5, "structure_is_from": "the Materials Project"}, {"formula": "Ta", "space_group": "P-42_1m", "share_of_atoms": 0.167, "formation_energy_eV_per_atom": -0.01, "lies_below_the_elements_reference": true, "structure_is_from": "the Materials Project"}, {"formula": "Hf", "share_of_atoms": 0.167}], "energy_above_that_mixture_meV_per_atom": 48}, "structure": {"cell": {"a": 5.097, "b": 9.023, "c": 8.875}, "sites": [["Hf", "4a", 0, 0, 0], ["Hf", "8c", 0, 0.161, 0.3391], ["Ta", "4a", 0, 0, 0.6748], ["Ni", "8b", 0.25, 0.25, 0.0903]], "relaxed_in": "r²SCAN", "before_relaxation": {"source": "a calculated one from the Open Quantum Materials Database", "space_group": "Fmm2", "cell": {"a": 5.106, "b": 9.03, "c": 8.949}, "sites": [["Hf", "4a", 0, 0, 0], ["Hf", "8c", 0, 0.1612, 0.3387], ["Ta", "4a", 0, 0, 0.6775], ["Ni", "8b", 0.25, 0.25, 0.0899]]}}, "notes_on_the_results": {"notes": ["No lower state came from starting with parallel or opposed spins."]}, "run_times": {"relaxation_and_ground_state": ["The learned potential PET-OMat, first guess at the structure, which DFT may not use (6 atoms): 8 s on 4 vCPUs (AMD EPYC).", "r²SCAN single point, 11 runs: from 13 s (6 atoms, 7×7×7 k-mesh, light settings) to 60 s (12 atoms, 160 k-points, spin-polarised, light settings) on 4 vCPUs (AMD EPYC), summing to 5.3 min.", "r²SCAN single point (12 atoms, 180 k-points, spin-polarised, light settings): 38 s on 16 vCPUs (AMD EPYC).", "r²SCAN relaxation (6 atoms, 360 k-points, 7 steps): 42 s on 4 vCPUs (AMD EPYC).", "r²SCAN single point with band energies (6 atoms, 8×8×8 k-mesh, bands at 367 k-points): 15 s on 16 vCPUs (AMD EPYC).", "r²SCAN single point with density of states (6 atoms, 6×6×6 k-mesh, 12×12×12 k-mesh for the density of states): 39 s on 4 vCPUs (AMD EPYC).", "r²SCAN+SOC single point with density of states (6 atoms, 6×6×6 k-mesh, 12×12×12 k-mesh for the density of states): 34 s on 16 vCPUs (AMD EPYC).", "Together these used 50 vCPU-minutes."]}}